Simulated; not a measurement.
{"formula": "Li2Ti3S6", "space_group": "C2/m", "property": "magnetic ground state among collinear orders", "method": {"name": "r²SCAN", "program": "dft", "known_error": "On metals with no moment on V to Ni or in an f shell in our tests, it told rightly whether a magnet has a net moment or is an antiferromagnet in 4 of 7, gave moments to 7 of 18 that have no magnetic order, and made weak magnets' moments several times too large. Its competing phases and elements may have used any of our builds. Put on one zero, their energies agreed within 0.13 meV per atom in nine of ten, but about one magnetic run in fifty ended in another state."}, "notes": ["The moments are spins alone, and a site's is that within a sphere whose radius is about 0.4 of its atom's shortest bond.", "A label such as Ti1 counts that element's sites, in the structure's order.", "Without a U, r²SCAN can turn an insulating sulfide or selenide with moments into a metal, as r²SCAN did GaV₄S₈ in our tests, though most such metals had no gap in HSE06 either.", "r²SCAN can give a metal moments that are too large, or that the real one lacks, and can choose the wrong order."], "caution": "Some of these results are doubtful; see the notes after them.", "structure": {"cell": {"a": 6.012, "b": 10.412, "c": 6.457, "beta": 108.04}, "sites": [["Li", "4g", 0, 0.1671, 0], ["Ti", "2c", 0, 0, 0.5], ["Ti", "4h", 0, 0.3344, 0.5], ["S", "4i", 0.2555, 0, 0.2677], ["S", "8j", 0.2434, 0.167, 0.7315]], "relaxed_in": "r²SCAN", "starting_structure": "a calculated one from the Alexandria database"}, "values": {"magnetic_order": "antiferromagnetic", "kind_of_order_is_decided_in_this_method": false, "net_moment_μB_per_formula_unit": 0.0, "site_moments_μB": {"Ti1": [0.52, -0.52], "Ti2": [0.51, -0.51]}, "list_of_orders": [{"order": "the ground state's order (spins opposed in none of the Ti2–Ti2 pairs at 3.45 Å, none of the Ti1–Ti2 pairs at 3.47 Å, none of the Ti2–Ti2 pairs at 3.47 Å, none of the Ti1–Ti1 pairs at 6.01 Å, all of the Ti1–Ti2 pairs at 6.46 Å and all of the Ti1–Ti1 pairs at 6.47 Å)", "energy_meV_per_magnetic_atom": -2.0}, {"order": "parallel spins", "energy_meV_per_magnetic_atom": 0}, {"order": "spins opposed in none of the Ti2–Ti2 pairs at 3.45 Å and all at 3.47 Å (0.3 μB on only 2/3 of the Ti)", "energy_meV_per_magnetic_atom": 9.0}, {"order": "spins opposed in all of the Ti2–Ti2 pairs at 3.45 Å and half at 3.47 Å (0.3 μB on only 2/3 of the Ti)", "energy_meV_per_magnetic_atom": 11.0}]}, "ground_state": {"method": "r²SCAN", "program": "dft", "energy_above_hull_meV_per_atom": 2}, "notes_on_the_results": {"notes": ["By their coarse meshes of k-points, the list's energies can be several meV off.", "The magnetic order is undecided, since the lowest states are too close to rank with confidence. One of them has a net moment of 1.9 μB per formula unit, and the values are for another. Spins are parallel out to 6.01 Å, and opposed in all of the Ti1–Ti2 pairs at 6.46 Å and in all of the Ti1–Ti1 pairs at 6.46 Å. The spins form alternating (001) layers, 6.1 Å apart.", "This is the lowest state found from 15 collinear starts. The list's distances and energies, per Ti, are from rougher runs with fewer k-points, on the structure relaxed from parallel spins. With the two compared states relaxed and with the full k-points, this state lies 3.2 meV per Ti below parallel spins. The list leaves out further states, from +9.4 up."]}}